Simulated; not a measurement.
{"formula": "CsTlTe2Se4", "space_group": "I-42m", "property": "band gap", "method": {"name": "HSE06, without phonons or spin–orbit coupling, but for the values that name the coupling", "program": "dft", "known_error": "In our tests HSE06 closed several narrow gaps, of up to 0.3 eV, and an optical one of 0.75 eV. A zero can also be false where the real crystal has a lower symmetry."}, "notes": ["The calculation keeps the crystal's symmetry, so it could miss a gap that needs orbitals or charges to order, or atoms to pair."], "structure": {"cell": {"a": 7.617, "c": 8.931}, "sites": [["Cs", "2a", 0, 0, 0], ["Tl", "2b", 0, 0, 0.5], ["Te", "4d", 0, 0.5, 0.25], ["Se", "8i", 0.207, 0.207, 0.325]], "relaxed_in": "r²SCAN+rVV10", "starting_structure": "a calculated one from the Alexandria database"}, "values": {"band_gap_eV": 0.0, "band_gap_with_spin_orbit_eV": 0.0}, "ground_state": {"method": "r²SCAN+rVV10", "program": "dft", "energy_above_hull_meV_per_atom": 84, "band_gap_eV": 0.0, "band_gap_with_spin_orbit_eV": 0.0, "magnetic_order": "none"}, "notes_on_the_results": {"notes": ["The valence and conduction bands overlap, by at least 0.57 eV.", "When HSE06 is made self-consistent with spin–orbit coupling, any gap is still under 0.05 eV."]}, "run_times": {"this_property": ["HSE06 single point with band energies (8 atoms, 75 k-points, bands at 10 k-points): 91 s on 16 vCPUs (Intel Xeon).", "HSE06+SOC single point with band energies (8 atoms, 75 k-points, bands at 4 k-points): 3.7 min on 32 vCPUs (Intel Xeon).", "Together these used 2.4 vCPU-hours."]}}